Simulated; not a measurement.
{"formula": "Zn2SiAs3", "space_group": "Imm2", "property": "plasma frequency and Fermi velocity", "method": {"name": "r²SCAN", "program": "The DFT code and BoltzTraP2 26.3.1", "known_error": "In our tests on 28 metals, its plasma frequencies missed the measured ones by 13% in the median and were mostly too high, most of all in the magnets Fe and FeSn, at 1.7 and 2.6 times the measured."}, "notes": ["BoltzTraP2 interpolated the bands from 1737 irreducible k-points. The sums over the Fermi surface are at 300 K, without spin–orbit coupling. The plasma frequency is Drude's, unscreened. All electrons are taken to have one mean free path λ, which isn't calculated. Correlations that make electrons heavier are left out."], "caution": "Some of these results are doubtful; see the notes after them.", "values": {"plasma_frequency_eV": 3.35, "rms_fermi_velocity_1e5_m_per_s": 7.01, "resistivity_times_mean_free_path_1e-16_ohm_m2": 32.1, "lowest_plasma_frequency_eV": 0.91, "highest_plasma_frequency_eV": 5.59, "resistivity_times_mean_free_path_along_best_axis_1e-16_ohm_m2": 11.9, "resistivity_times_mean_free_path_along_worst_axis_1e-16_ohm_m2": 267}, "structure": {"cell": {"a": 3.622, "b": 12.006, "c": 5.937}, "sites": [["Zn", "4d", 0, 0.3353, 0], ["Si", "2a", 0, 0, 0.0016], ["As", "2b", 0, 0.5, 0.7549], ["As", "4d", 0, 0.1629, 0.7832]], "relaxed_in": "r²SCAN", "starting_structure": "a calculated one from the Alexandria database"}, "ground_state": {"method": "r²SCAN", "program": "dft", "energy_above_hull_meV_per_atom": 54, "magnetic_order": "none"}, "notes_on_the_results": {"notes": ["The plasma frequency is 5.59 eV along a, 1.24 along c and 0.91 along b, with a root mean square of 3.35. On their own k-mesh, these sums have 0.19 states per eV and atom at the Fermi level.", "The resistivity times λ is 11.9 × 10⁻¹⁶ Ω m² along a, 180 along c and 267 along b, with a harmonic mean of 32.1.", "Its free electrons move almost only along one direction. Such a metal often opens a gap by a Peierls distortion, which needs a larger cell or less symmetry than the relaxation allows."]}, "run_times": {"this_property": ["r²SCAN single point with band energies (6 atoms, 432 k-points, bands at 112 k-points): 28 s on 4 vCPUs (AMD EPYC).", "r²SCAN single point with band energies, 6 runs (6 atoms, 432 k-points): from 10 s (bands at 249 k-points) to 28 s (bands at 1,737 k-points) on 16 vCPUs (AMD EPYC), summing to 97 s.", "BoltzTraP2, band interpolation and Boltzmann transport, 4 runs (6 atoms, 4 bands): from 5 s (112 irreducible k-points) to 15 s (1,737 irreducible k-points) on 4 vCPUs (AMD EPYC), summing to 33 s.", "Together these used 30 vCPU-minutes."]}}